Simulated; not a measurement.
{"formula": "NbAl", "space_group": "P2_1/m", "property": "optical response and colour of a metal", "method": {"name": "r²SCAN", "program": "dft", "known_error": "In our tests on 21 metals, its reflectance near 633 nm missed the measured one by 4 percentage points in the median, but by 19 to 28 in copper, TiN and AuAl₂, and in an earlier test by 38 in VN."}, "notes": ["The spectrum is that of independent particles, without local fields or spin–orbit coupling. The free electrons' damping isn't calculated, but taken as 0.1 eV. The transitions between bands are smeared by 0.1 eV, and their lifetimes, which would smooth peaks and dips, are left out.", "A reflectance is a flat surface's at normal incidence, and the colour is that of its mirror reflection in daylight. They and ε are means over polarisations. The film is free-standing and has that mean ε, and the sunlight is AM1.5G. The sphere is far smaller than the wavelength, and a value for a range is a mean over photon energy. The dip is the lowest clear local minimum from 390 to 750 nm, and its place is only rough.", "The lowest plasmon is taken as the first energy at which ε₁ rises through zero with an ε₂ under 2, or under 5 if that zero is sharp. The strongest peak of energy loss can lie far higher. Over 8 eV ε₁ often grazes zero, so the plasmon can be many eV wide, and another zero could have counted. Its energy hasn't been tested against measurement."], "caution": "The crystal's structure or ground state is in some doubt; see the notes after the results.", "structure": {"cell": {"a": 2.905, "b": 4.555, "c": 5.084, "beta": 96.22}, "sites": [["Nb", "2e", 0.082, 0.25, 0.3468], ["Al", "2e", 0.5048, 0.25, 0.8488]], "relaxed_in": "r²SCAN", "starting_structure": "a calculated one from the Alexandria database"}, "values": {"unscreened_plasma_energy_of_free_electrons_eV": 4.48, "least_unscreened_plasma_energy_over_polarisations_eV": 3.69, "polarisation_of_plasmon_and_onset": "in the direction in which the crystal conducts best", "lowest_plasmon_eV": 17.67, "interband_onset_eV": null, "reflectance_percent": {"450 nm": 53, "550 nm": 51, "633 nm": 53, "650 nm": 53}, "permittivity_at_633_nm": {"ε1": 4.5, "ε2": 23}, "dip_in_reflectance": {"wavelength_nm": 520, "reflectance_percent": 50}, "interband_ε2": {"0.5 eV": 40, "0.75 eV": 34, "1 eV": 30, "1.25 eV": 28, "1.5 eV": 26, "2 eV": 23, "3 eV": 21, "5 eV": 9.4}, "colour_CIELAB": {"L*": 77, "a*": 3, "b*": -1, "C*": 3}, "sunlight_absorbed_by_an_opaque_piece_percent": 43, "daylight_through_a_10_nm_film_percent": 21, "width_of_hyperbolic_range_eV": 0.0, "absorption_of_a_small_sphere_in_water_um2_per_um3": {"400 to 700 nm": 11, "700 to 1350 nm": 4.8}, "mean_interband_ε2_from_800_to_2500_nm": 31}, "ground_state": {"method": "r²SCAN", "program": "dft", "energy_above_hull_meV_per_atom": 56, "magnetic_order": "none"}, "notes_on_the_results": {"notes": ["The free electrons' plasma energy is 4.48 eV (5.1 perpendicular to the ab plane, 4.6 along b and 3.7 along a). The plasmon is given for light polarised in the direction in which the crystal conducts best. That polarisation's ε₁ first rises through zero at 1.13 eV, but with an ε₂ of 22 that is too damped to count as a plasmon. The lowest zero that is sharp, or has little loss, is the plasmon at 17.67 eV.", "For light polarised in the direction in which the crystal conducts best, the ε₂ of the transitions between bands is already over 1 at 0.3 eV, the lowest energy that is looked at, so no onset is given. A clear window, in which it stays under 1 just above the plasmon, is looked for only where the plasmon lies under 5 eV.", "At 633 nm, depending on the polarisation, the reflectance runs from 52 to 54%, a contrast of 3 points by the unrounded values.", "The absorption of a small sphere of it in water has no strong, clear peak between 0.5 and 5 eV, but rises to 57 μm² per μm³ by 5 eV. The sphere's plasmon needs ε₁ near −3.5 and a small ε₂.", "From 5.59 eV to 6.58 eV, ε₁ is negative for one polarisation and positive for another, and that is the widest of several such stretches. But to count as hyperbolic it has to be larger in size than ε₂ in both, and no such range is 0.05 eV wide. Within that stretch it comes nearest at 6.28 eV, where ε is −4.0 + 7.6i along b and 0.87 + 9.1i at 10° from a.", "The remaining notes are on the crystal's structure and ground state.", "Another structure of this formula, one built by analogy with a form of VAl, in space group Cmmm, lies 7 meV per atom below the crystal."]}, "run_times": {"this_property": ["r²SCAN single point with independent-particle optics (4 atoms, 924 k-points, 462-point k-mesh for the optics, 49 bands, k·p interpolation between the k-points): 58 s on 4 vCPUs (Intel Xeon)."]}}